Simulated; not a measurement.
{"formula": "Zr2MnPd", "space_group": "P4/mmm", "property": "magnetic ordering temperature, exchange couplings and magnons", "method": {"name": "r²SCAN linear response, with a classical Monte Carlo", "program": "The DFT code and UppASD 6.0.2"}, "notes": ["The spins are turned slightly, with all the electrons free to relax, and the energy is mapped on E = −Σ J e·e over pairs of unit vectors, so a positive J favours parallel spins.", "The Curie–Weiss temperature is much rougher than an ordering temperature, and can have the wrong sign where couplings compete.", "A coupling's neighbours are the number of such pairs that an atom of its first site has, on average.", "The remaining notes are on the crystal's structure and ground state.", "r²SCAN can give a metal moments that are too large, or that the real one lacks, and can choose the wrong order."], "values": {"curie_temperature_K": 1160, "mean_field_temperature_K": 1590, "curie_weiss_temperature_K": 1590, "model_keeps_the_order": true, "magnon_bandwidth_meV": 356, "spin_wave_stiffness_meV_Å2": 1440, "exchange_stiffness_pJ_per_m": 14, "mean_spins_by_hirshfeld_partitioning_μB": {"Mn": 3.29}, "chief_couplings": [{"pair": "Mn–Mn", "distance_Å": 3.16, "neighbours": 4, "J_meV": 65.9}, {"pair": "Mn–Mn", "distance_Å": 4.47, "neighbours": 4, "J_meV": 15.1}, {"pair": "Mn–Mn", "distance_Å": 6.32, "neighbours": 4, "J_meV": 12.6}, {"pair": "Mn–Mn", "distance_Å": 7.06, "neighbours": 8, "J_meV": 1.5}, {"pair": "Mn–Mn", "distance_Å": 8.1, "neighbours": 8, "J_meV": 1.8}]}, "structure": {"cell": {"a": 3.159, "c": 7.464}, "sites": [["Zr", "2g", 0, 0, 0.2512], ["Mn", "1c", 0.5, 0.5, 0], ["Pd", "1d", 0.5, 0.5, 0.5]], "relaxed_in": "r²SCAN", "starting_structure": "a calculated one from the Alexandria database"}, "ground_state": {"method": "r²SCAN", "program": "dft", "energy_above_hull_meV_per_atom": 64, "magnetic_order": "ferrimagnetic"}, "notes_on_the_results": {"notes": ["In this calculation it is a metal. The moments on Zr (0.70 μB) and Pd (0.11 μB) count as induced, and not as spins. Induced moments are by Hirshfeld's partitioning. The spins of Mn are given the atoms' own moments, by Hirshfeld's partitioning, since the DFT code's figure for the moment that turns with each is much smaller, or of the other sign. The magnons depend on that choice, and are rough.", "All of one atom's couplings add up to: Mn +410 meV. The model fades them out between 12 and 24 Å, and each sum is of the faded ones, though the chief couplings are given whole.", "In the model this order is stable against every small turn, so no spiral, canting or other order lies lower.", "The magnons are from linear spin-wave theory without anisotropy. Their stiffness is the geometric mean of three principal values that run from 730 to 2000 meV Å². The stiffness is for the crystal's own net moment, which is 0.55 times the sum of the model's spins. The higher magnons would be broadened by the electrons' spin flips.", "The response is on a k-mesh of 1,152 points, with a smearing of 0.1 eV.", "A metal's distant couplings converge slowly. In our test on 142 metals of up to 16 atoms, by the force theorem, a k-mesh 1.5 times as fine, with the couplings faded out by 36 Å, changed the mean-field temperature by a median 1%. It changed those stiffnesses and magnon speeds that we would give as values by a median 3%, and one in ten by over 14%, and it reversed the order's stability against small turns in 9 of the metals."]}, "run_times": {"this_property": ["r²SCAN single point (4 atoms, 196 k-points, spin-polarised, light settings): 6 s on 4 vCPUs (AMD EPYC).", "r²SCAN single point with exchange couplings (4 atoms, 1,152 k-points, spin-polarised): 4.1 min on 4 vCPUs (Intel Xeon).", "UppASD, classical Heisenberg Monte Carlo temperature scan with the model's ground state and spin waves (1 spin and 387 couplings per cell, supercells of some thousands of spins): 6.2 min on 2 vCPUs (Intel Xeon).", "Together these used 29 vCPU-minutes."]}}